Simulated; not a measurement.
{"formula": "ScMg2Ru", "space_group": "P4mm", "property": "plasma frequency and Fermi velocity", "method": {"name": "r²SCAN", "program": "The DFT code and BoltzTraP2 26.3.1", "known_error": "In our tests on 28 metals, its plasma frequencies missed the measured ones by 13% in the median and were mostly too high, most of all in the magnets Fe and FeSn, at 1.7 and 2.6 times the measured."}, "notes": ["BoltzTraP2 interpolated the bands from 252 irreducible k-points. The sums over the Fermi surface are at 300 K, without spin–orbit coupling. The plasma frequency is Drude's, unscreened. All electrons are taken to have one mean free path λ, which isn't calculated. Correlations that make electrons heavier are left out."], "structure": {"cell": {"a": 3.251, "c": 7.356}, "sites": [["Sc", "1a", 0, 0, 0], ["Mg", "1a", 0, 0, 0.3946], ["Mg", "1b", 0.5, 0.5, 0.6768], ["Ru", "1b", 0.5, 0.5, 0.1865]], "relaxed_in": "r²SCAN", "starting_structure": "a calculated one from the Alexandria database"}, "values": {"plasma_frequency_eV": 4.33, "rms_fermi_velocity_1e5_m_per_s": 5.58, "resistivity_times_mean_free_path_1e-16_ohm_m2": 15.5, "lowest_plasma_frequency_eV": 4.22, "highest_plasma_frequency_eV": 4.55, "resistivity_times_mean_free_path_along_best_axis_1e-16_ohm_m2": 14.6, "resistivity_times_mean_free_path_along_worst_axis_1e-16_ohm_m2": 15.9}, "ground_state": {"method": "r²SCAN", "program": "dft", "energy_above_hull_meV_per_atom": 56, "magnetic_order": "none"}, "notes_on_the_results": {"notes": ["The plasma frequency is 4.22 eV in the ab plane and 4.55 along c, with a root mean square of 4.33. On their own k-mesh, these sums have 0.45 states per eV and atom at the Fermi level.", "The resistivity times λ is 15.9 × 10⁻¹⁶ Ω m² in the ab plane and 14.6 along c, with a harmonic mean of 15.5."]}, "run_times": {"this_property": ["r²SCAN single point with band energies, 3 runs (4 atoms, 576 k-points): from 18 s (bands at 105 k-points) to 41 s (bands at 320 k-points) on 4 vCPUs (Intel Xeon), summing to 85 s.", "BoltzTraP2, band interpolation and Boltzmann transport, 2 runs (4 atoms, 5 bands): 14 s (252 irreducible k-points) and 15 s (105 irreducible k-points) on 4 vCPUs (Intel Xeon).", "Together these used 7.6 vCPU-minutes."]}}